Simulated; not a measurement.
{"formula": "CuBSe2", "space_group": "I-42d", "property": "pair of antisites", "of": {"defect": "B and Cu on each other's sites", "charge": 0}, "method": {"name": "r²SCAN supercell, relaxed in a fixed cell", "program": "dft", "known_error": "It wasn't checked against measurement; in seven tests a larger cell changed it by up to 0.34 eV, and may change it by more where the two atoms aren't neighbours or leave their sites."}, "notes": ["Two nearby atoms of unlike elements, from among B and Cu, were exchanged in a supercell of 64 atoms that repeats every 10.6 Å, and all atoms were relaxed in the fixed cell.", "Only the neutral defect was calculated, though in a crystal with a gap a charged one may cost less.", "The remaining notes are on the crystal's structure and ground state.", "r²SCAN puts Cu's and Ag's filled d levels too high, so such a compound's gap is typically 0.6 to 1.1 eV too narrow, and can close."], "values": {"energy_to_exchange_two_nearby_atoms_eV": 2.21}, "structure": {"cell": {"a": 5.287, "c": 9.67}, "sites": [["Cu", "4a", 0, 0, 0], ["B", "4b", 0, 0, 0.5], ["Se", "8d", 0.2963, 0.25, 0.125]], "relaxed_in": "r²SCAN", "starting_structure": "a calculated one from the Materials Project"}, "ground_state": {"method": "r²SCAN", "program": "dft", "energy_above_hull_meV_per_atom": 42, "magnetic_order": "none"}, "notes_on_the_results": {"notes": ["The cheapest pair is B–Cu (3.58 Å), whose exchange takes 2.21 eV.", "The mean distance to the atoms that were nearest to each site goes from 2.09 to 2.31 Å with Cu on B's site (4 Se) and from 2.38 to 2.14 Å with B on Cu's site (4 Se, which end at 2.06 to 2.27 Å). The distances that shorten by 0.4 Å or more, to under 3.6 Å, are 2 Se–Se from 3.77 to 3.35 Å, 1 B–Cu from 3.58 to 3.03 Å, 1 B–Cu from 3.74 to 3.27 Å and 1 B–Se from 4.17 to 3.58 Å. One B atom moves by 0.7 Å.", "The crystal's gap in r²SCAN is 1.71 eV, and the swap leaves 2.0 empty states in it, about 1.4 eV above the valence band. Further empty levels lie down to about 0.1 eV under the conduction band.", "A learned potential (PET-OMat) gave DFT its first guesses, and found no other low minimum by pushing the atoms around this pair, leaving aside any in which it goes back. Also relaxed: B–Cu (3.74 Å), 0.05 eV higher."]}, "run_times": {"this_property": ["The learned potential PET-OMat, relaxations of a supercell with an antisite pair (64 atoms, 2 defect positions): 28 s on 16 vCPUs (AMD EPYC).", "r²SCAN relaxation in a fixed cell, 3 runs (64 atoms, 9 k-points): from 48 s (6 steps) to 50 s (5 steps) on 16 vCPUs (AMD EPYC), summing to 2.5 min.", "r²SCAN single point, 6 runs (64 atoms): from 48 s (16 k-points) to 60 s (9 k-points, spin-polarised) on 16 vCPUs (AMD EPYC), summing to 5.5 min.", "r²SCAN single point, 2 runs (8 atoms): 9 s (72 k-points) and 10 s (128 k-points) on 4 vCPUs (AMD EPYC).", "Together these used 2.3 vCPU-hours.", "Its runs, timed or not, include those on the perfect crystal."]}}